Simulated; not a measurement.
{"formula": "CuHg2BS4", "space_group": "I-4", "property": "point defect", "of": {"defect": "Cu vacancy"}, "method": {"name": "HSE06 supercell at one k-point, with the atoms held where r²SCAN left them after a search in PBEsol, and corrected for its size", "program": "VASP 6.6.1, with our DFT code for the band gap and the permittivities, and pydefect 0.10.1 for the correction"}, "notes": ["A shallow level's depth isn't the hybrid's own, since the model takes its mass and permittivity from the study in r²SCAN.", "The remaining notes are on the crystal's structure and ground state.", "r²SCAN puts Cu's and Ag's filled d levels too high, so such a compound's gap is typically 0.6 to 1.1 eV too narrow, and can close."], "caution": "Some of these results are doubtful; see the notes after them.", "structure": {"cell": {"a": 5.493, "c": 10.195}, "sites": [["Cu", "2a", 0, 0, 0], ["Hg", "2b", 0, 0, 0.5], ["Hg", "2c", 0, 0.5, 0.25], ["B", "2d", 0, 0.5, 0.75], ["S", "8g", 0.1786, 0.2794, 0.8638]], "relaxed_in": "r²SCAN", "starting_structure": "a calculated one from the Alexandria database"}, "values": {"host_band_gap_eV": 1.25, "stable_charges": [0, -1], "transition_levels": [{"charges": "0/-1", "above_valence_band_eV": 0.03, "below_conduction_band_eV": 1.23, "kind": "shallow acceptor"}]}, "ground_state": {"method": "r²SCAN", "program": "our DFT code", "energy_above_hull_meV_per_atom": 34, "magnetic_order": "none"}, "notes_on_the_results": {"notes": ["Charges from +1 to −1 were calculated, in a supercell of 48 atoms whose images lie 10.1 Å apart. There, at one mean-value k-point, away from Γ, VASP relaxed seven defect structures with PBEsol, and then, with r²SCAN, the best at each charge that the defect held. A relaxation stops, often at its first step in the second functional, once it is predicted to gain under 4 meV more in the first or 8 meV in the second, and that gain is counted. One that runs out of steps may have up to 50 meV left. The size correction (after Kumagai and Oba) uses a static permittivity of 17.2 to 19.8 by axis, from our DFT code's perturbation theory with r²SCAN. That functional gives this crystal a direct gap of only 0.44 eV, so the permittivity is a rough one, from a coarse k-mesh that avoids the points of high symmetry.", "VASP then ran HSE06 on two of the defect's structures and on the perfect cell, with the atoms held. Those are the states that were stable in r²SCAN or might become so, and the hybrid hasn't tested any other charge. The valence-band top is the perfect cell's highest level, moved by r²SCAN's step from its k-point to the true top, and the gap of 1.3 eV is HSE06's by our DFT code. These values leave out spin–orbit coupling, which hardly changes the ground state's gap.", "As the Fermi level rises through the gap, the defect's charge goes from 0 to −1. (0/−1) is shallow: no deeper state of its hole was found, and a hydrogen-like model with a calculated band mass of 0.63 free-electron masses binds it by roughly 0.026 eV. No positive state was found to be stable in the gap.", "Counting from the valence-band top, the study from r²SCAN's energies, in the same gap, has (0/−1) shallow, about 0.026 eV from the valence-band top by a hydrogen-like model.", "At a charge of −1, its 4 nearest S (at first 2.29 Å away) move about 0.05 Å inwards.", "In HSE06 some of the charge is in a band at a charge of 0, so that state is left out.", "These further numbers aren't settled. A state at a charge of 0 isn't counted, since some of the charge is in a band. If it is counted, then by HSE06's own states, at 0 and −1, (0/−1) lies 0.09 eV above the valence-band top. The energy of so spread a hole depends on the cell. At its one k-point, the perfect crystal's highest filled level lies 0.15 eV below the valence-band top, and the hole gains up to 0.14 eV by exchange with itself."], "on_the_method": {"known_error": "This sort of defect wasn't checked systematically, but donors' levels deeper than 0.1 eV were 0.3 eV from measured ones on average, and anion vacancies' 0.5 eV."}}, "run_times": {"this_property": ["Our DFT code, HSE06 single point with band energies (8 atoms, 5×5×5 k-mesh, bands at 2 k-points): 1.9 min on 16 vCPUs (Intel Xeon).", "Our DFT code, r²SCAN single point with band energies (8 atoms, 128 k-points, bands at 4 k-points): 4 s on 4 vCPUs (AMD EPYC 9R45).", "Our DFT code, r²SCAN DFPT permittivity and Born charges with their ground state (8 atoms, 4×4×4 k-mesh): 3.5 min on 4 vCPUs (AMD EPYC 9R14).", "Our DFT code, r²SCAN DFPT Γ-point phonons with their ground state (8 atoms, 4×4×4 k-mesh): 15 min on 4 vCPUs (AMD EPYC 9R45).", "pydefect, finite-size charge corrections, 7 runs: 2 to 3 s each on 4 vCPUs, summing to 15 s.", "Its runs, timed or not, include those on the perfect crystal, and the semilocal search for the defect's structures."]}}